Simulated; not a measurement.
{"material": "amorphous Al₀.₈P₀.₂O₁.₇ on Ge₇Sn", "family": "amorphous insulators on silicon, germanium and other cubic channels", "design": {"channel": "Ge7Sn", "host": "Al", "guest": "P", "share": 0.2, "nitrogen": 0}, "what": "one periodic stack of amorphous Al₀.₈P₀.₂O₁.₇ and Ge₇Sn(001), with two interfaces", "formula": "Al45Sn12Ge76O111P11", "method": "A stack is periodic, with two abrupt interfaces on Ge₇Sn(001), and has no native oxide, interlayer, hydrogen or fixed charge. The insulator has just enough extra anions to take the electrons of the faces' cut bonds. The channel is an unstrained, ordered cell of eight atoms, and not a random alloy. The insulator was melted and quenched between the faces by the learned potential PET-MAD, with every mass set to 25 u, under restraints that keep the channel whole, its back bonds free of anions, the anions apart and the film unpolarised. Then r²SCAN relaxed it for up to about eight steps at one k-point, with the channel's inner planes held, and lined up the two sides by the potentials at their atoms. The insulator's edges are medians over 6 cells of the glass alone, which PET-MAD quenched and r²SCAN relaxed. They are from PBE0 with 1/ε∞ of exact exchange, in one snapshot of PET-MAD's zero-point and 300 K vibrations. The channel's edges are HSE06's at r²SCAN's lattice, with the valence edge raised as spin–orbit coupling raises r²SCAN's. The code is our DFT code, but for the channel's lattice and spin–orbit shift and the glass's ε∞, which are VASP's.", "check_against_measurements": {"summary": "This method failed its check, against internal photoemission from one group on 12 channels and photoemission from seven groups on silicon. Between channels, a change in the insulator's conduction edge over the channel's valence edge was 0.68 eV off (root mean square), where 0.5 was allowed and predicting no change gives 0.70. A change of insulator was 0.69 eV off for electrons, against 0.64, and 0.87 for holes, against 0.92. Without silica, both were about twice as far off as predicting no change. Against internal photoemission, the conduction edges of insulators other than silica lay 0.5 eV too low on silicon, on average, and 0.5 eV too high on germanium. Barriers for holes were 0.7 eV too high on average, and Al₂O₃'s and HfO₂'s on silicon 0.9 to 2.3 eV too high. Nine of the alloy channels weren't compared, SiGe among them. The channel's gap, which the barrier for electrons subtracts, is unchecked, as are the density, the permittivity and the bonds.", "properties": {}}, "caveats": ["The potential feels no long-range field, and it sets where the ions near the interface end up, and so the interface's dipole. Melting eight pairs again in r²SCAN moved their mean barriers by up to 0.7 eV, and the standard errors leave that out.", "A stack has a gap if r²SCAN gives it over 0.3 eV at its one k-point. The others are averaged in, and the mean is unsound if they are the majority.", "By our own rule, a cell is partly crystallised if its cations' strongest Bragg peak is over half a perfect crystal's. Glassy ones have 0.15 to 0.4 of it, and some lie between.", "The hybrid's gaps of these glasses can miss those of real films by about 2 eV either way. Silica's is 9.9 eV against a measured 8.9 (Afanas'ev and Stesmans, 2000)."], "caution": "Some of these results are doubtful; see the notes after them.", "against_photoemission": "This very pair wasn't compared. In the check's Al₂O₃ on Ge₇Sn, the insulator's conduction edge over the channel's valence edge is within 0.1 eV of one group's measured value, and the barrier for holes is 0.97 eV above what follows from that group's gap of the insulator. This design may miss by another amount.", "this_stack": {"electron_barrier_ev": 4.406, "hole_barrier_ev": 3.689, "r2scan_gap_at_one_k_point_ev": 0.367}, "mean_of_all_stacks": {"electron_barrier_ev": 3.689, "hole_barrier_ev": 4.407, "percent_with_a_gap": 80.0}, "partly_crystallised": false, "strongest_bragg_peak_of_the_cations": 0.149, "mean_atom_of_the_channel_faces": {"bonds_to_insulator_anions": 2.0, "bonds_to_insulator_cations": 0.188, "bonds_along_the_face": 0.0, "share_with_under_four_bonds": 0.062}, "largest_force_left_ev_angstrom": 0.104, "quench_ps": 13.8, "structure_from_learned_potential": {"lattice_angstrom": [[11.592, 0.0, 0.0], [0.0, 11.592, 0.0], [0.0, 0.0, 33.077]], "sites_fractional": [["Ge", 0.9769, 0.963, 0.4377], ["Ge", 0.2443, 0.2782, 0.442], ["Ge", 0.0274, 0.551, 0.4348], ["Ge", 0.2497, 0.7716, 0.4515], ["Ge", 0.5471, 0.0447, 0.4478], ["Ge", 0.7569, 0.2519, 0.4397], ["Ge", 0.4853, 0.4654, 0.4367], ["Ge", 0.7631, 0.7674, 0.4318], ["Ge", 0.1258, 0.3907, 0.3951], ["Sn", 0.3732, 0.1259, 0.4021], ["Ge", 0.1327, 0.8689, 0.3959], ["Sn", 0.3727, 0.6387, 0.4005], ["Ge", 0.6302, 0.3667, 0.3941], ["Sn", 0.8827, 0.1235, 0.3936], ["Ge", 0.6233, 0.8913, 0.3971], ["Sn", 0.8735, 0.6323, 0.3846], ["Ge", 0.0082, 0.2612, 0.3512], ["Ge", 0.2479, 0.9988, 0.3528], ["Ge", 0.0137, 0.7628, 0.347], ["Ge", 0.2532, 0.5054, 0.351], ["Ge", 0.5006, 0.2487, 0.3517], ["Ge", 0.7473, 0.9991, 0.3496], ["Ge", 0.5059, 0.7588, 0.3529], ["Ge", 0.7405, 0.4903, 0.3486], ["Ge", 0.125, 0.125, 0.3081], ["Ge", 0.375, 0.375, 0.3081], ["Ge", 0.125, 0.625, 0.3081], ["Ge", 0.375, 0.875, 0.3081], ["Ge", 0.625, 0.125, 0.3081], ["Ge", 0.875, 0.375, 0.3081], ["Ge", 0.625, 0.625, 0.3081], ["Ge", 0.875, 0.875, 0.3081], ["Ge", 0.0041, 0.9959, 0.2657], ["Ge", 0.2459, 0.2541, 0.2657], ["Ge", 0.0041, 0.4959, 0.2657], ["Ge", 0.2459, 0.7541, 0.2657], ["Ge", 0.5041, 0.9959, 0.2657], ["Ge", 0.7459, 0.2541, 0.2657], ["Ge", 0.5041, 0.4959, 0.2657], ["Ge", 0.7459, 0.7541, 0.2657], ["Ge", 0.125, 0.375, 0.2205], ["Sn", 0.375, 0.125, 0.2205], ["Ge", 0.125, 0.875, 0.2205], ["Sn", 0.375, 0.625, 0.2205], ["Ge", 0.625, 0.375, 0.2205], ["Sn", 0.875, 0.125, 0.2205], ["Ge", 0.625, 0.875, 0.2205], ["Sn", 0.875, 0.625, 0.2205], ["Ge", 0.0041, 0.2541, 0.1752], ["Ge", 0.2459, 0.9959, 0.1752], ["Ge", 0.0041, 0.7541, 0.1752], ["Ge", 0.2459, 0.4959, 0.1752], ["Ge", 0.5041, 0.2541, 0.1752], ["Ge", 0.7459, 0.9959, 0.1752], ["Ge", 0.5041, 0.7541, 0.1752], ["Ge", 0.7459, 0.4959, 0.1752], ["Ge", 0.125, 0.125, 0.1329], ["Ge", 0.375, 0.375, 0.1329], ["Ge", 0.125, 0.625, 0.1329], ["Ge", 0.375, 0.875, 0.1329], ["Ge", 0.625, 0.125, 0.1329], ["Ge", 0.875, 0.375, 0.1329], ["Ge", 0.625, 0.625, 0.1329], ["Ge", 0.875, 0.875, 0.1329], ["Ge", 0.0033, 0.9923, 0.0896], ["Ge", 0.2487, 0.2558, 0.0889], ["Ge", 0.9989, 0.5018, 0.0899], ["Ge", 0.2481, 0.7564, 0.0882], ["Ge", 0.5008, 0.001, 0.0873], ["Ge", 0.7439, 0.2595, 0.0909], ["Ge", 0.5059, 0.4936, 0.0892], ["Ge", 0.7463, 0.7623, 0.0884], ["Ge", 0.1244, 0.383, 0.0478], ["Sn", 0.3785, 0.1355, 0.0387], ["Ge", 0.1275, 0.8798, 0.0414], ["Sn", 0.3825, 0.6258, 0.0444], ["Ge", 0.6308, 0.377, 0.0406], ["Sn", 0.868, 0.1258, 0.0486], ["Ge", 0.6338, 0.8938, 0.0419], ["Sn", 0.8688, 0.6284, 0.04], ["Ge", 0.0076, 0.2495, 0.008], ["Ge", 0.2114, 0.0374, 0.9974], ["Ge", 0.0335, 0.7362, 0.9962], ["Ge", 0.2393, 0.5056, 0.001], ["Ge", 0.5325, 0.2414, 0.9909], ["Ge", 0.7331, 0.0379, 0.9943], ["Ge", 0.5464, 0.7307, 0.0055], ["Ge", 0.7036, 0.5045, 0.9825], ["P", 0.6981, 0.2256, 0.6781], ["O", 0.9987, 0.0293, 0.4829], ["O", 0.4151, 0.4246, 0.7135], ["P", 0.7668, 0.3658, 0.8623], ["O", 0.7543, 0.2847, 0.7616], ["O", 0.8703, 0.9285, 0.7043], ["Al", 0.0597, 0.4011, 0.589], ["Al", 0.0361, 0.1185, 0.6089], ["O", 0.492, 0.727, 0.9539], ["Al", 0.3689, 0.4791, 0.5083], ["O", 0.0709, 0.0132, 0.8064], ["O", 0.041, 0.1156, 0.707], ["O", 0.751, 0.5921, 0.6068], ["O", 0.5987, 0.9542, 0.5757], ["O", 0.2181, 0.4969, 0.5153], ["O", 0.2948, 0.8841, 0.8276], ["O", 0.3961, 0.1228, 0.9177], ["O", 0.8778, 0.8515, 0.4513], ["Al", 0.249, 0.7463, 0.8535], ["Al", 0.4716, 0.5381, 0.6813], ["Al", 0.8942, 0.6132, 0.623], ["P", 0.5527, 0.4074, 0.9117], ["Al", 0.4109, 0.9729, 0.6678], ["Al", 0.5954, 0.248, 0.7614], ["Al", 0.3625, 0.1125, 0.743], ["Al", 0.5379, 0.7231, 0.8325], ["Al", 0.4046, 0.2491, 0.5693], ["O", 0.6553, 0.0222, 0.8865], ["Al", 0.6631, 0.265, 0.587], ["Al", 0.6382, 0.0183, 0.8309], ["O", 0.4158, 0.9462, 0.6155], ["O", 0.3499, 0.4875, 0.7982], ["O", 0.6013, 0.6325, 0.7995], ["O", 0.4393, 0.9958, 0.7642], ["Al", 0.5528, 0.9197, 0.7359], ["O", 0.2878, 0.4424, 0.9561], ["O", 0.8416, 0.5627, 0.6715], ["O", 0.2289, 0.2858, 0.6764], ["Al", 0.1129, 0.5967, 0.5105], ["Al", 0.7161, 0.4847, 0.6447], ["O", 0.1668, 0.224, 0.4815], ["O", 0.251, 0.2178, 0.5615], ["Al", 0.0944, 0.5415, 0.8468], ["O", 0.2858, 0.703, 0.746], ["O", 0.972, 0.5481, 0.4869], ["O", 0.641, 0.412, 0.6024], ["O", 0.5046, 0.3178, 0.9411], ["O", 0.5658, 0.3934, 0.7797], ["O", 0.2208, 0.0229, 0.9419], ["O", 0.2073, 0.4168, 0.603], ["Al", 0.9908, 0.7846, 0.8893], ["O", 0.4869, 0.78, 0.7383], ["Al", 0.1692, 0.9643, 0.8418], ["O", 0.1724, 0.1024, 0.635], ["Al", 0.789, 0.1697, 0.7968], ["O", 0.7456, 0.4643, 0.8336], ["Al", 0.216, 0.252, 0.6194], ["O", 0.4173, 0.459, 0.6411], ["O", 0.479, 0.0597, 0.8446], ["O", 0.777, 0.488, 0.5297], ["O", 0.6178, 0.5025, 0.9344], ["O", 0.0152, 0.6328, 0.8793], ["O", 0.4304, 0.2374, 0.7614], ["O", 0.58, 0.7146, 0.884], ["O", 0.8208, 0.0001, 0.9541], ["O", 0.3945, 0.6627, 0.684], ["O", 0.4511, 0.8078, 0.5578], ["Al", 0.3499, 0.5307, 0.8538], ["O", 0.8546, 0.4006, 0.8933], ["O", 0.8712, 0.8663, 0.8822], ["P", 0.2643, 0.1174, 0.9121], ["Al", 0.4201, 0.3895, 0.7657], ["O", 0.1788, 0.6414, 0.8184], ["Al", 0.4253, 0.9495, 0.8144], ["O", 0.4613, 0.4556, 0.8831], ["O", 0.5645, 0.7831, 0.6232], ["O", 0.2275, 0.0778, 0.8701], ["O", 0.8629, 0.7138, 0.5378], ["O", 0.5661, 0.6216, 0.5539], ["Al", 0.8192, 0.385, 0.7307], ["O", 0.546, 0.9737, 0.6886], ["O", 0.2138, 0.238, 0.9182], ["O", 0.4691, 0.8911, 0.9079], ["O", 0.7748, 0.0472, 0.5266], ["O", 0.7924, 0.0266, 0.8255], ["Al", 0.8631, 0.3514, 0.5278], ["O", 0.134, 0.6535, 0.4578], ["O", 0.8001, 0.2548, 0.8423], ["P", 0.5154, 0.8732, 0.5973], ["O", 0.9423, 0.2929, 0.9634], ["Al", 0.9197, 0.9849, 0.8027], ["O", 0.6975, 0.9277, 0.7521], ["Al", 0.1898, 0.1367, 0.6888], ["O", 0.7903, 0.1485, 0.6948], ["O", 0.9726, 0.5124, 0.5984], ["O", 0.7379, 0.6588, 0.4672], ["O", 0.6213, 0.5555, 0.6807], ["O", 0.0577, 0.2689, 0.6134], ["O", 0.8462, 0.5208, 0.9654], ["O", 0.757, 0.3543, 0.6787], ["Al", 0.8328, 0.6061, 0.5033], ["O", 0.3801, 0.2524, 0.6222], ["O", 0.0284, 0.1149, 0.5542], ["O", 0.8917, 0.8588, 0.7747], ["O", 0.5507, 0.1911, 0.5584], ["O", 0.4051, 0.4004, 0.5541], ["O", 0.218, 0.4504, 0.8666], ["O", 0.754, 0.5142, 0.7475], ["O", 0.0719, 0.4665, 0.9263], ["O", 0.3469, 0.0963, 0.6896], ["P", 0.5536, 0.7934, 0.9195], ["Al", 0.9299, 0.4206, 0.9384], ["Al", 0.6754, 0.5279, 0.5677], ["O", 0.6618, 0.2001, 0.6354], ["O", 0.2147, 0.1142, 0.7474], ["Al", 0.3706, 0.3329, 0.6692], ["O", 0.593, 0.2355, 0.706], ["O", 0.018, 0.461, 0.8104], ["O", 0.6675, 0.8401, 0.9357], ["O", 0.1428, 0.6215, 0.9812], ["Al", 0.7667, 0.9368, 0.9103], ["O", 0.1086, 0.1459, 0.9915], ["O", 0.7901, 0.2697, 0.5619], ["P", 0.9661, 0.767, 0.5607], ["O", 0.8399, 0.3181, 0.4759], ["O", 0.3502, 0.3859, 0.4576], ["Al", 0.922, 0.0243, 0.5298], ["O", 0.389, 0.6436, 0.5128], ["O", 0.6445, 0.3394, 0.8849], ["O", 0.1569, 0.4805, 0.753], ["O", 0.0945, 0.2811, 0.7787], ["Al", 0.1199, 0.2238, 0.532], ["O", 0.3685, 0.6251, 0.5868], ["O", 0.0196, 0.3477, 0.5384], ["O", 0.621, 0.1275, 0.9712], ["O", 0.678, 0.6485, 0.9982], ["O", 0.1173, 0.8407, 0.8661], ["O", 0.6365, 0.1325, 0.7928], ["Al", 0.6641, 0.5046, 0.791], ["O", 0.97, 0.8942, 0.5523], ["Al", 0.2469, 0.5851, 0.7754], ["O", 0.0766, 0.7073, 0.5436], ["Al", 0.1146, 0.6235, 0.9256], ["Al", 0.3409, 0.4787, 0.5958], ["O", 0.9252, 0.0537, 0.6326], ["O", 0.3268, 0.8624, 0.6948], ["O", 0.7743, 0.7486, 0.7235], ["Al", 0.9133, 0.0611, 0.6835], ["O", 0.5364, 0.002, 0.4971], ["O", 0.965, 0.4037, 0.7377], ["P", 0.059, 0.4044, 0.7702], ["P", 0.3732, 0.7553, 0.7158], ["Al", 0.2033, 0.3889, 0.9167], ["O", 0.5178, 0.4794, 0.4867], ["O", 0.2399, 0.6559, 0.8975], ["P", 0.4452, 0.6744, 0.5531], ["Al", 0.7435, 0.6141, 0.708], ["O", 0.6355, 0.1696, 0.4556], ["O", 0.5576, 0.8722, 0.8194], ["O", 0.9158, 0.1167, 0.7732], ["P", 0.8088, 0.8675, 0.7385], ["O", 0.3906, 0.6772, 0.8413], ["Al", 0.6284, 0.0522, 0.537], ["Al", 0.0683, 0.1334, 0.7622], ["O", 0.9527, 0.7449, 0.6061], ["O", 0.0295, 0.7542, 0.9416], ["Al", 0.5045, 0.0357, 0.8959]]}, "structure_after_r2scan": {"lattice_angstrom": [[11.592, 0.0, 0.0], [0.0, 11.592, 0.0], [0.0, 0.0, 33.077]], "sites_fractional": [["Ge", 0.9713, 0.9525, 0.4404], ["Ge", 0.2358, 0.2708, 0.4433], ["Ge", 0.0189, 0.5397, 0.4359], ["Ge", 0.2383, 0.7579, 0.4575], ["Ge", 0.5404, 0.0344, 0.4491], ["Ge", 0.7483, 0.24, 0.4414], ["Ge", 0.4823, 0.4579, 0.4402], ["Ge", 0.7588, 0.7571, 0.4341], ["Ge", 0.1209, 0.3839, 0.3961], ["Sn", 0.3696, 0.123, 0.4037], ["Ge", 0.1341, 0.8609, 0.3961], ["Sn", 0.3685, 0.6364, 0.4015], ["Ge", 0.6274, 0.3634, 0.3942], ["Sn", 0.881, 0.1181, 0.394], ["Ge", 0.621, 0.8855, 0.3991], ["Sn", 0.8715, 0.6299, 0.3859], ["Ge", 0.0052, 0.2573, 0.351], ["Ge", 0.2459, 0.9961, 0.353], ["Ge", 0.0111, 0.7601, 0.3478], ["Ge", 0.2502, 0.5021, 0.3523], ["Ge", 0.4975, 0.2455, 0.3521], ["Ge", 0.7444, 0.9941, 0.3506], ["Ge", 0.5033, 0.7553, 0.3533], ["Ge", 0.7402, 0.4883, 0.3488], ["Ge", 0.125, 0.125, 0.3081], ["Ge", 0.375, 0.375, 0.3081], ["Ge", 0.125, 0.625, 0.3081], ["Ge", 0.375, 0.875, 0.3081], ["Ge", 0.625, 0.125, 0.3081], ["Ge", 0.875, 0.375, 0.3081], ["Ge", 0.625, 0.625, 0.3081], ["Ge", 0.875, 0.875, 0.3081], ["Ge", 0.0041, 0.9959, 0.2657], ["Ge", 0.2459, 0.2541, 0.2657], ["Ge", 0.0041, 0.4959, 0.2657], ["Ge", 0.2459, 0.7541, 0.2657], ["Ge", 0.5041, 0.9959, 0.2657], ["Ge", 0.7459, 0.2541, 0.2657], ["Ge", 0.5041, 0.4959, 0.2657], ["Ge", 0.7459, 0.7541, 0.2657], ["Ge", 0.125, 0.375, 0.2205], ["Sn", 0.375, 0.125, 0.2205], ["Ge", 0.125, 0.875, 0.2205], ["Sn", 0.375, 0.625, 0.2205], ["Ge", 0.625, 0.375, 0.2205], ["Sn", 0.875, 0.125, 0.2205], ["Ge", 0.625, 0.875, 0.2205], ["Sn", 0.875, 0.625, 0.2205], ["Ge", 0.0041, 0.2541, 0.1752], ["Ge", 0.2459, 0.9959, 0.1752], ["Ge", 0.0041, 0.7541, 0.1752], ["Ge", 0.2459, 0.4959, 0.1752], ["Ge", 0.5041, 0.2541, 0.1752], ["Ge", 0.7459, 0.9959, 0.1752], ["Ge", 0.5041, 0.7541, 0.1752], ["Ge", 0.7459, 0.4959, 0.1752], ["Ge", 0.125, 0.125, 0.1329], ["Ge", 0.375, 0.375, 0.1329], ["Ge", 0.125, 0.625, 0.1329], ["Ge", 0.375, 0.875, 0.1329], ["Ge", 0.625, 0.125, 0.1329], ["Ge", 0.875, 0.375, 0.1329], ["Ge", 0.625, 0.625, 0.1329], ["Ge", 0.875, 0.875, 0.1329], ["Ge", 0.0035, 0.9902, 0.0906], ["Ge", 0.2492, 0.2531, 0.0903], ["Ge", 0.0005, 0.5029, 0.0926], ["Ge", 0.2459, 0.7567, 0.0892], ["Ge", 0.5, 0.9995, 0.0884], ["Ge", 0.7425, 0.2589, 0.0912], ["Ge", 0.5067, 0.4909, 0.09], ["Ge", 0.7502, 0.7558, 0.0891], ["Ge", 0.1201, 0.378, 0.0517], ["Sn", 0.3725, 0.1295, 0.0391], ["Ge", 0.1197, 0.8721, 0.0418], ["Sn", 0.3741, 0.6185, 0.0465], ["Ge", 0.6306, 0.3765, 0.0407], ["Sn", 0.8637, 0.1187, 0.0504], ["Ge", 0.6282, 0.8831, 0.0447], ["Sn", 0.861, 0.6076, 0.0433], ["Ge", 0.0005, 0.2478, 0.0124], ["Ge", 0.2001, 0.0344, 0.0006], ["Ge", 0.0197, 0.7193, 0.0003], ["Ge", 0.2317, 0.4962, 0.005], ["Ge", 0.5301, 0.2356, 0.9951], ["Ge", 0.7272, 0.0246, 0.9987], ["Ge", 0.5327, 0.7256, 0.008], ["Ge", 0.7131, 0.5098, 0.9868], ["P", 0.6905, 0.2037, 0.6803], ["O", 0.9865, 0.0208, 0.4856], ["O", 0.4053, 0.3997, 0.7143], ["P", 0.7638, 0.3421, 0.8648], ["O", 0.7441, 0.2646, 0.7646], ["O", 0.8568, 0.9062, 0.7067], ["Al", 0.046, 0.3761, 0.592], ["Al", 0.0253, 0.0933, 0.6109], ["O", 0.4684, 0.7243, 0.9581], ["Al", 0.3587, 0.456, 0.5098], ["O", 0.0604, 0.9921, 0.8084], ["O", 0.0309, 0.0899, 0.7094], ["O", 0.7389, 0.5709, 0.6087], ["O", 0.5831, 0.9293, 0.5774], ["O", 0.2083, 0.4751, 0.519], ["O", 0.2842, 0.8631, 0.8322], ["O", 0.385, 0.108, 0.9181], ["O", 0.8749, 0.8399, 0.4541], ["Al", 0.2392, 0.726, 0.8586], ["Al", 0.4586, 0.5144, 0.6818], ["Al", 0.8818, 0.5917, 0.625], ["P", 0.5522, 0.3904, 0.9166], ["Al", 0.3972, 0.9488, 0.6687], ["Al", 0.586, 0.2254, 0.7634], ["Al", 0.3521, 0.0884, 0.7445], ["Al", 0.5277, 0.7022, 0.8378], ["Al", 0.3922, 0.2241, 0.5713], ["O", 0.6407, 0.0059, 0.8881], ["Al", 0.6523, 0.2432, 0.589], ["Al", 0.6279, 0.9958, 0.8321], ["O", 0.3991, 0.9225, 0.6164], ["O", 0.3425, 0.4654, 0.7995], ["O", 0.591, 0.6073, 0.8067], ["O", 0.4276, 0.9695, 0.7654], ["Al", 0.5406, 0.896, 0.736], ["O", 0.2823, 0.427, 0.9617], ["O", 0.8288, 0.5423, 0.6739], ["O", 0.2165, 0.2614, 0.6783], ["Al", 0.1024, 0.5734, 0.5126], ["Al", 0.7049, 0.463, 0.6465], ["O", 0.1624, 0.2126, 0.4834], ["O", 0.2389, 0.1928, 0.5636], ["Al", 0.0888, 0.5245, 0.8515], ["O", 0.2773, 0.6841, 0.75], ["O", 0.9628, 0.5301, 0.488], ["O", 0.6299, 0.3901, 0.6044], ["O", 0.4988, 0.2977, 0.9444], ["O", 0.5541, 0.3705, 0.7823], ["O", 0.2114, 0.0142, 0.9461], ["O", 0.1939, 0.3913, 0.6053], ["Al", 0.9758, 0.7661, 0.893], ["O", 0.4784, 0.7547, 0.7388], ["Al", 0.1567, 0.9434, 0.8446], ["O", 0.161, 0.0777, 0.6371], ["Al", 0.7787, 0.1476, 0.7989], ["O", 0.7372, 0.4388, 0.836], ["Al", 0.2034, 0.2267, 0.6211], ["O", 0.4018, 0.437, 0.6419], ["O", 0.466, 0.0402, 0.8442], ["O", 0.768, 0.4687, 0.5317], ["O", 0.6065, 0.4846, 0.9421], ["O", 0.0055, 0.6146, 0.8835], ["O", 0.421, 0.2132, 0.7632], ["O", 0.5685, 0.7015, 0.8898], ["O", 0.8085, 0.988, 0.957], ["O", 0.377, 0.6352, 0.6869], ["O", 0.4356, 0.7841, 0.5588], ["Al", 0.3552, 0.5021, 0.8537], ["O", 0.8619, 0.3729, 0.8924], ["O", 0.8534, 0.8447, 0.8881], ["P", 0.2532, 0.1043, 0.9141], ["Al", 0.4099, 0.3653, 0.7663], ["O", 0.1705, 0.6236, 0.8224], ["Al", 0.4137, 0.9255, 0.8158], ["O", 0.4635, 0.4335, 0.8859], ["O", 0.5447, 0.759, 0.625], ["O", 0.2104, 0.0592, 0.8736], ["O", 0.853, 0.6921, 0.5396], ["O", 0.554, 0.5995, 0.5565], ["Al", 0.8073, 0.3659, 0.7335], ["O", 0.5326, 0.9506, 0.6891], ["O", 0.2066, 0.2262, 0.9202], ["O", 0.4499, 0.8781, 0.9086], ["O", 0.7628, 0.0231, 0.53], ["O", 0.7824, 0.003, 0.8277], ["Al", 0.8528, 0.3313, 0.5302], ["O", 0.1287, 0.6341, 0.4607], ["O", 0.7873, 0.228, 0.8453], ["P", 0.4984, 0.849, 0.5984], ["O", 0.9252, 0.2968, 0.9707], ["Al", 0.9095, 0.9636, 0.804], ["O", 0.6831, 0.9057, 0.7542], ["Al", 0.1785, 0.1123, 0.6907], ["O", 0.7845, 0.1282, 0.6967], ["O", 0.9588, 0.4865, 0.6023], ["O", 0.7307, 0.6459, 0.4687], ["O", 0.608, 0.5329, 0.6823], ["O", 0.0444, 0.2439, 0.6164], ["O", 0.8354, 0.5207, 0.9565], ["O", 0.746, 0.3337, 0.6816], ["Al", 0.8224, 0.5863, 0.5044], ["O", 0.3679, 0.2285, 0.624], ["O", 0.0182, 0.0934, 0.5565], ["O", 0.8774, 0.8367, 0.777], ["O", 0.5395, 0.1673, 0.5614], ["O", 0.393, 0.3748, 0.5556], ["O", 0.2199, 0.4401, 0.8711], ["O", 0.7386, 0.494, 0.7499], ["O", 0.0693, 0.4521, 0.9301], ["O", 0.3336, 0.0703, 0.6916], ["P", 0.5345, 0.7843, 0.9231], ["Al", 0.9235, 0.4118, 0.9382], ["Al", 0.6647, 0.506, 0.5694], ["O", 0.6546, 0.1791, 0.6375], ["O", 0.2049, 0.0934, 0.7503], ["Al", 0.3562, 0.3113, 0.6701], ["O", 0.5858, 0.2096, 0.7084], ["O", 0.0147, 0.4379, 0.8162], ["O", 0.6437, 0.8371, 0.9411], ["O", 0.1313, 0.6079, 0.9861], ["Al", 0.7502, 0.922, 0.9139], ["O", 0.1045, 0.1489, 0.9943], ["O", 0.779, 0.2495, 0.5639], ["P", 0.9562, 0.7448, 0.5622], ["O", 0.8328, 0.3014, 0.478], ["O", 0.3411, 0.3814, 0.4582], ["Al", 0.9104, 0.0038, 0.5327], ["O", 0.3803, 0.62, 0.5133], ["O", 0.6491, 0.3225, 0.8923], ["O", 0.1466, 0.4601, 0.7574], ["O", 0.0824, 0.2596, 0.7816], ["Al", 0.1092, 0.2022, 0.5333], ["O", 0.3536, 0.6005, 0.5869], ["O", 0.0083, 0.3257, 0.541], ["O", 0.6165, 0.1182, 0.9786], ["O", 0.6602, 0.6494, 0.9969], ["O", 0.1008, 0.8232, 0.8692], ["O", 0.6269, 0.1105, 0.7949], ["Al", 0.6528, 0.4816, 0.7942], ["O", 0.9621, 0.872, 0.5535], ["Al", 0.2361, 0.5661, 0.7789], ["O", 0.0668, 0.684, 0.5459], ["Al", 0.103, 0.6115, 0.9301], ["Al", 0.3258, 0.4543, 0.5963], ["O", 0.9161, 0.0259, 0.6345], ["O", 0.3156, 0.8376, 0.6966], ["O", 0.7592, 0.7261, 0.7264], ["Al", 0.9037, 0.0365, 0.6852], ["O", 0.5253, 0.9873, 0.498], ["O", 0.9508, 0.3887, 0.7439], ["P", 0.0489, 0.3843, 0.7748], ["P", 0.3619, 0.731, 0.7178], ["Al", 0.2018, 0.3778, 0.9205], ["O", 0.514, 0.4545, 0.4905], ["O", 0.2261, 0.6531, 0.905], ["P", 0.4328, 0.6506, 0.5542], ["Al", 0.7292, 0.5925, 0.7099], ["O", 0.6302, 0.1573, 0.4584], ["O", 0.5459, 0.8494, 0.8229], ["O", 0.9054, 0.0957, 0.7754], ["P", 0.7948, 0.8454, 0.7407], ["O", 0.3816, 0.6528, 0.8467], ["Al", 0.6158, 0.0288, 0.5393], ["Al", 0.0583, 0.1118, 0.7644], ["O", 0.9418, 0.7226, 0.6077], ["O", 0.0135, 0.7383, 0.9463], ["Al", 0.4894, 0.02, 0.8952]]}, "definitions": "The barrier for holes is the channel's valence edge less the insulator's, and that for electrons is the insulator's conduction edge less the channel's. By our own rule, the glass's valence edge passes over one filled level for every 20 anions, which in oxides usually puts it 0.2 to 0.7 eV under the highest, and with nitrogen can put it further. Its conduction edge passes over up to as many empty levels that are spread over fewer than ten atoms.", "notes_on_the_results": {"caveats": ["The channel has next to no gap in this calculation, and any that the real one has would lower the barrier for electrons."]}, "run_times": ["r²SCAN and HSE06 on the channel's crystal in our DFT code (8 atoms): 55 s on 16 vCPUs (Intel Xeon).", "melt, quench and vibrations of the glass with PET-MAD, 6 runs (119 atoms): 1,137 to 1,260 s each on 4 vCPUs (Intel Xeon).", "r²SCAN relaxation of the glass in our DFT code, 6 runs (119 atoms): 108 to 383 s each on 16 vCPUs (AMD EPYC, Intel Xeon).", "levels of the glass in our DFT code, once with HSE06 and twice with dielectric-dependent PBE0, 6 runs (119 atoms): 293 to 445 s each on 16 vCPUs (AMD EPYC).", "melt and quench of the insulator on the channel with PET-MAD, 10 runs (255 atoms): 953 to 1,675 s each on 16 vCPUs (AMD EPYC).", "r²SCAN relaxation of the stack in our DFT code, 10 runs (255 atoms): 288 to 843 s each on 16 vCPUs (AMD EPYC, Intel Xeon)."]}